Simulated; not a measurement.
{"formula": "CaHfO3", "space_group": "R-3", "property": "quasiparticle band gap", "method": {"name": "G₀W₀ from r²SCAN, without phonons or spin–orbit coupling, but for the values that name the coupling", "program": "dft", "known_error": "In our tests on 47 oxides of early transition metals, G₀W₀ from r²SCAN was nearly always too wide: by 0.3 eV on average against ten band gaps, and by 1.2 against 37 edges of absorption. With Ti, V or Cr that is probably partly because our basis is incomplete."}, "notes": ["For the gap with spin–orbit coupling, each band edge is moved as the coupling moves it in r²SCAN.", "Excitons absorb light below this gap: by some tens of meV in a covalent semiconductor, by up to several tenths of an eV in an oxide, and by 1 to 4 eV where molecular ions or separate groups, such as NO₂⁻ or VO₄³⁻, hold them.", "The DFT code gives the quasiparticle levels, and our own scripts extrapolate them in plane waves and k-points and interpolate them onto a denser mesh of k-points.", "Coordinates of k are in the reciprocal axes of the conventional cell."], "caution": "The crystal's structure or ground state is in some doubt; see the notes after the results.", "structure": {"cell": {"a": 5.541, "c": 15.222}, "sites": [["Ca", "6c", 0, 0, 0.1382], ["Hf", "6c", 0, 0, 0.3495], ["O", "18f", 0.0204, 0.3912, 0.9235]], "relaxed_in": "r²SCAN", "starting_structure": "a calculated one from the Open Quantum Materials Database"}, "values": {"band_gap_eV": 7.35, "gap_type": "indirect, but nearly direct", "valence_top_at": "zone-boundary point k = (0, 0.5, 1)", "conduction_bottom_at": "Γ", "least_direct_gap_eV": 7.42, "least_direct_gap_at": "Γ", "numerical_error_eV": 0.1, "quasiparticle_weight_at_valence_top": 0.78, "quasiparticle_weight_at_conduction_bottom": 0.85, "gap_between_the_same_states_in_r²SCAN_eV": 5.67, "gap_between_the_same_states_with_bare_exchange_eV": 15.1, "band_gap_with_spin_orbit_eV": 7.33, "least_direct_gap_with_spin_orbit_eV": 7.41}, "ground_state": {"method": "r²SCAN", "program": "dft", "energy_above_hull_meV_per_atom": 31, "band_gap_eV": 5.66, "band_gap_with_spin_orbit_eV": 5.64, "magnetic_order": "none"}, "notes_on_the_results": {"notes": ["On 50 k-points, with the screening and the empty bands cut off at 100 eV, G₀W₀'s gap is an unconverged 6.79 eV. Extrapolating the mesh, from 16 and 50 points, changes that by 0.00 eV. Extrapolating the basis, by runs with harder PAW files and cutoffs of up to 260 eV on a coarser mesh, and by a remainder that is fitted to higher cutoffs in small cells, changes it by +0.56 eV. The numerical error is about ±0.10 eV, mostly from the basis.", "Spin–orbit coupling changes r²SCAN's gap by under 0.02 eV.", "The remaining notes are on the crystal's structure and ground state.", "The crystal lies 31 meV per atom above another structure of this formula, one from the Materials Project in space group Pnma."]}, "run_times": {"this_property": ["G₀W₀@r²SCAN quasiparticle energies with their ground state, 5 runs (10 atoms): from 6 s (4 k-points, 360 bands, 100 eV screening cutoff) to 24 s (4 k-points, 1,338 bands, 260 eV screening cutoff) on 4 vCPUs (AMD EPYC), summing to 61 s.", "G₀W₀@r²SCAN quasiparticle energies with their ground state (10 atoms, 50 k-points, 360 bands, 100 eV screening cutoff): 11 s on 16 vCPUs (AMD EPYC).", "r²SCAN single point with band energies, 2 runs (10 atoms, 4×4×4 k-mesh): 5 s (bands at 2 k-points) and 7 s (bands at 8 k-points) on 4 vCPUs (AMD EPYC).", "r²SCAN+SOC single point with band energies (10 atoms, 4×4×4 k-mesh, with a search for the band edges over many further k-points): 7 s on 16 vCPUs (AMD EPYC).", "Together these used 9.7 vCPU-minutes."]}}